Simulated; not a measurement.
{"material": "amorphous Al₇₅Mg₂₅ oxynitride with 10% N", "family": "silicate glasses and oxynitrides", "design": {"base": "Al", "second": "Mg", "second_percent": 25, "third": null, "third_percent": 0, "fourth": null, "fourth_percent": 0, "nitrogen": 10}, "nominal_atomic_percent": {"Al": 32.47, "Mg": 10.82, "N": 5.67, "O": 51.03}, "method": "One cell of this glass, which learned potentials quenched from the melt and DFT then relaxed. One cell's values scatter about the glass's. Springs kept the hot anions from pairing. So fast a quench leaves more disorder than a real glass has, and the composition may really crystallise or unmix. VASP then calculated the cells in r²SCAN+rVV10 at one k-point, without spin. A cell counts as relaxed if no force is over 0.15 eV/Å. A learned potential proposes how the ions follow a strain or a field, and directions in which it slides are pinned. That can leave one cell's modulus a fifth too high. The moduli are Voigt's averages, an upper bound. Neighbours are counted within 1.32 times the cation's usual distance to its three nearest anions, and their means are over the cations. The mean bond length averages each kind of bond's median. The formation energy is from the elements' crystals and molecules, whose runs had their own cutoff and k-meshes, with no correction. The electrons' responses are plain r²SCAN's. The spectrum is of independent electrons on a finer mesh, with the empty bands raised by HSE06's shift. Tauc's line is fitted where α is 30,000 to 200,000 per cm, and no gap is given where it ends well below the cells' lowest transitions. The index is at 633 nm, from ε∞ in a finite field, with that spectrum's dispersion.", "check_against_measurements": {"summary": "Against measurements on dense films and bulk glasses of oxides and oxynitrides, this method's mean error, and its root-mean-square error in a change, were: density 1% low and 5% (45 cases); Young's modulus 18% low and 21% (29 cases); index 1% high and 3% (34 cases); dielectric constant κ 3% low and 37% (76 cases); Tauc gap 13% low and 23% (31 cases, and 1 with no value). Over amorphous materials of all sorts, they were 1% high and 2% for 50 bond lengths, and 1% high and 13% for 53 coordination numbers. No formation energy or thermal conductivity was compared.", "properties": {"density": {"bar": "met", "least_change_taken_as_resolved": "12%"}, "Young's modulus": {"bar": "missed, with an error in a change of 21% (23% among films), against a bar of 11% and 64% for predicting no change", "least_change_taken_as_resolved": "26%"}, "refractive index": {"bar": "missed, with an error in a change of 4.1% among films, against a bar of 3.5% and 19% for predicting no change", "least_change_taken_as_resolved": "7%"}, "dielectric constant κ": {"bar": "missed, with an error in a change of 37% (45% among films), against a bar of 15% and 90% for predicting no change", "least_change_taken_as_resolved": "45%"}, "Tauc gap": {"bar": "missed, with an error in a change of 23%, against a bar of 9% and 39% for predicting no change", "least_change_taken_as_resolved": "26%"}, "mean bond length": {"bar": "missed, with an error in a change of 2.7% among films, against a bar of 2% and 22% for predicting no change", "least_change_taken_as_resolved": "4%"}, "mean coordination number": {"bar": "missed, with an error in a change of 13% (15% among films), against a bar of 10% and 69% for predicting no change", "least_change_taken_as_resolved": "17%"}}}, "atoms_in_the_cell": {"Al": 32, "Mg": 11, "N": 6, "O": 50}, "density_g_per_cm3": 3.081, "youngs_modulus_gpa": 158.411, "mean_coordination": 4.465, "mean_bond_length_angstrom": 1.872, "formation_energy_ev_per_atom": -2.917, "static_dielectric_constant": 9.636, "refractive_index": 1.721, "tauc_gap_ev": 4.683, "bulk_modulus_gpa": 116.373, "shear_modulus_gpa": 62.213, "electronic_dielectric_constant": 2.906, "hse06_gap_between_levels_at_gamma_ev": 4.816, "failures": [], "structure_from_the_learned_potential": {"cubic_cell_side_angstrom": 10.285, "positions_angstrom": {"Al": [[1.186, 6.412, 0.307], [7.8, 4.962, 6.518], [5.065, 2.933, 6.305], [7.037, 7.711, 8.008], [5.76, 7.316, 5.319], [0.877, 9.034, 1.266], [9.861, 4.288, 4.016], [0.08, 6.919, 5.864], [7.296, 4.514, 2.25], [2.334, 4.291, 9.2], [9.517, 6.766, 2.529], [5.261, 6.955, 2.668], [0.141, 1.533, 8.834], [8.229, 9.785, 2.258], [2.589, 1.66, 7.497], [3.176, 9.145, 3.113], [0.203, 1.797, 5.735], [1.756, 6.925, 3.665], [7.455, 3.413, 9.48], [2.133, 3.926, 2.297], [4.942, 4.208, 3.784], [4.611, 7.186, 10.081], [4.574, 4.508, 0.702], [5.856, 9.922, 4.223], [5.087, 5.596, 7.605], [4.88, 2.28, 9.357], [9.847, 3.998, 0.888], [1.612, 9.381, 5.973], [7.63, 2.222, 4.429], [2.321, 9.237, 9.068], [2.187, 4.523, 5.146], [7.699, 0.222, 9.385]], "Mg": [[9.398, 5.865, 8.903], [7.497, 7.744, 0.487], [10.212, 3.873, 7.337], [3.082, 1.644, 4.342], [2.569, 6.668, 7.466], [5.441, 9.673, 0.162], [0.21, 1.492, 2.799], [9.916, 8.705, 8.509], [4.594, 8.876, 7.453], [3.02, 1.388, 1.066], [6.235, 0.659, 7.137]], "N": [[1.825, 0.921, 5.899], [6.506, 9.393, 8.456], [4.416, 1.789, 7.622], [1.06, 8.249, 9.887], [3.791, 3.492, 5.069], [1.491, 5.064, 3.528]], "O": [[6.038, 4.385, 6.756], [9.956, 10.141, 1.962], [0.966, 7.356, 1.999], [0.687, 3.54, 5.436], [3.937, 4.069, 2.311], [4.54, 7.012, 6.632], [8.391, 3.848, 5.198], [7.127, 6.788, 6.445], [8.39, 8.019, 2.149], [5.671, 9.345, 5.883], [5.549, 7.913, 1.083], [8.451, 7.512, 9.004], [10.17, 7.086, 4.176], [5.728, 3.846, 9.745], [3.506, 7.4, 2.928], [1.431, 4.511, 0.748], [2.09, 2.148, 2.646], [8.603, 5.358, 3.086], [3.515, 5.937, 0.238], [5.933, 5.505, 1.652], [9.967, 2.806, 9.897], [8.254, 4.391, 8.254], [9.365, 1.508, 4.438], [6.524, 3.35, 3.355], [9.718, 1.936, 7.266], [0.153, 8.513, 6.607], [1.152, 5.708, 8.839], [3.952, 8.674, 9.43], [4.72, 1.071, 0.307], [8.007, 3.844, 0.806], [9.409, 0.128, 9.161], [7.366, 9.924, 0.722], [2.611, 8.781, 7.336], [3.416, 3.19, 10.158], [6.005, 8.195, 3.742], [9.948, 3.293, 2.516], [2.415, 9.818, 1.662], [9.509, 5.72, 6.752], [5.402, 5.875, 4.195], [7.263, 0.43, 3.469], [1.835, 0.676, 8.916], [6.342, 1.844, 5.601], [6.997, 1.785, 8.93], [4.246, 0.148, 3.661], [1.654, 3.091, 8.034], [1.991, 8.707, 4.379], [9.673, 5.889, 0.658], [3.528, 5.027, 8.032], [1.781, 6.206, 5.793], [5.842, 6.609, 8.902]]}}, "structure_relaxed_by_dft": {"cubic_cell_side_angstrom": 10.279, "positions_angstrom": {"Al": [[1.187, 6.411, 0.304], [7.797, 4.96, 6.513], [5.06, 2.93, 6.307], [7.028, 7.709, 7.999], [5.759, 7.317, 5.314], [0.871, 9.025, 1.259], [9.865, 4.293, 4.015], [0.084, 6.912, 5.865], [7.289, 4.514, 2.249], [2.331, 4.287, 9.195], [9.514, 6.76, 2.527], [5.254, 6.95, 2.666], [0.134, 1.525, 8.833], [8.225, 9.778, 2.261], [2.581, 1.659, 7.489], [3.171, 9.136, 3.107], [0.2, 1.797, 5.728], [1.753, 6.916, 3.659], [7.444, 3.412, 9.48], [2.13, 3.921, 2.291], [4.938, 4.202, 3.779], [4.608, 7.179, 10.076], [4.565, 4.503, 0.698], [5.856, 9.919, 4.216], [5.085, 5.594, 7.596], [4.882, 2.273, 9.354], [9.843, 3.997, 0.884], [1.606, 9.377, 5.962], [7.628, 2.228, 4.426], [2.317, 9.228, 9.062], [2.186, 4.522, 5.146], [7.687, 0.222, 9.383]], "Mg": [[9.394, 5.863, 8.892], [7.499, 7.745, 0.491], [10.196, 3.861, 7.336], [3.083, 1.642, 4.338], [2.575, 6.668, 7.465], [5.439, 9.666, 0.166], [0.21, 1.492, 2.795], [9.905, 8.695, 8.503], [4.589, 8.894, 7.444], [3.031, 1.389, 1.072], [6.245, 0.66, 7.131]], "N": [[1.823, 0.924, 5.89], [6.496, 9.391, 8.457], [4.413, 1.777, 7.616], [1.06, 8.233, 9.877], [3.788, 3.489, 5.07], [1.489, 5.059, 3.527]], "O": [[6.036, 4.379, 6.757], [9.95, 10.139, 1.954], [0.961, 7.348, 1.996], [0.687, 3.537, 5.433], [3.934, 4.059, 2.306], [4.541, 7.019, 6.632], [8.39, 3.85, 5.195], [7.122, 6.78, 6.443], [8.389, 8.015, 2.151], [5.682, 9.343, 5.878], [5.551, 7.906, 1.081], [8.439, 7.506, 9.002], [10.164, 7.068, 4.177], [5.72, 3.845, 9.741], [3.501, 7.391, 2.914], [1.435, 4.51, 0.74], [2.093, 2.143, 2.641], [8.601, 5.35, 3.079], [3.507, 5.934, 0.238], [5.922, 5.501, 1.656], [9.962, 2.808, 9.885], [8.243, 4.381, 8.25], [9.356, 1.519, 4.428], [6.519, 3.348, 3.352], [9.713, 1.927, 7.261], [0.15, 8.509, 6.603], [1.151, 5.705, 8.83], [3.947, 8.665, 9.419], [4.724, 1.069, 0.315], [8.0, 3.835, 0.811], [9.395, 0.121, 9.154], [7.363, 9.915, 0.726], [2.606, 8.787, 7.326], [3.412, 3.181, 10.151], [5.998, 8.193, 3.735], [9.963, 3.298, 2.512], [2.409, 9.814, 1.658], [9.504, 5.714, 6.755], [5.39, 5.872, 4.193], [7.261, 0.43, 3.466], [1.828, 0.672, 8.908], [6.34, 1.849, 5.598], [6.981, 1.786, 8.938], [4.24, 0.143, 3.661], [1.654, 3.089, 8.026], [1.987, 8.696, 4.372], [9.666, 5.881, 0.66], [3.527, 5.024, 8.025], [1.78, 6.198, 5.803], [5.834, 6.608, 8.892]]}}, "run_times": ["melt and quench on the learned potential PET-MAD-S 1.6 (with VASP's single points, to correct its pressure), 6 runs (95 to 99 atoms): 6,005 to 6,644 s each on 4 vCPUs (AMD EPYC).", "r²SCAN+rVV10 relaxation in VASP, 6 runs (95 to 99 atoms): 159 to 301 s each on 16 vCPUs (AMD EPYC, Intel Xeon).", "r²SCAN response to a field in VASP, 4 runs (95 to 99 atoms): 329 to 717 s each on 16 vCPUs (AMD EPYC, Intel Xeon).", "r²SCAN+rVV10 force constants in VASP, 4 runs (95 to 99 atoms): 362 to 778 s each on 16 vCPUs (AMD EPYC).", "r²SCAN+rVV10 elastic constants in VASP, 6 runs (95 to 99 atoms): 520 to 1,151 s each on 16 vCPUs (AMD EPYC, Intel Xeon).", "HSE06 levels in VASP, 4 runs (95 to 99 atoms): 70 to 164 s each on 16 vCPUs (AMD EPYC, Intel Xeon).", "r²SCAN optical spectrum in VASP, 4 runs (95 to 99 atoms): 358 to 478 s each on 16 vCPUs (AMD EPYC, Intel Xeon)."]}